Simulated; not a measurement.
{"formula": "Rh4IrZn", "space_group": "Pmmm", "property": "Mössbauer parameters", "of": {"nucleus": "193Ir"}, "method": {"name": "r²SCAN", "program": "dft", "known_error": "These runs use's own PAW data, which differ from the ground state's."}, "notes": ["Spin–orbit coupling is left out, which can move the gradients at and beside Ir. In our tests it moved some heavy elements' by next to nothing, and Bi's in Bi₂Se₃ by over half."], "values": {"sites": {"Ir": {"isomer_shift_mm_per_s": 0.63, "quadrupole_splitting_mm_per_s": 0.13, "Vzz_1e21_V_per_m2": 0.83, "asymmetry": 0.5, "Vzz_axis": "along a (towards a neighbouring Ir)"}}}, "structure": {"cell": {"a": 2.702, "b": 3.794, "c": 8.044}, "sites": [["Rh", "2q", 0, 0, 0.3368], ["Rh", "2t", 0.5, 0.5, 0.1676], ["Ir", "1a", 0, 0, 0], ["Zn", "1h", 0.5, 0.5, 0.5]], "relaxed_in": "r²SCAN", "starting_structure": "a calculated one from the Alexandria database"}, "ground_state": {"method": "r²SCAN", "program": "dft", "energy_above_hull_meV_per_atom": 65, "magnetic_order": "none"}, "notes_on_the_results": {"notes": ["The parameters are for atoms at rest. Velocities are for the γ ray of 73 keV. The splitting has the sign of eQVzz, for the ground level's tabulated quadrupole moment Q of +751 mb (Stone, IAEA, INDC(NDS)-0833, 2021).", "At Ir, a coarser mesh of k-points changes the quadrupole splitting by 0.01 mm/s.", "By Löwdin's projections in the DFT code, Ir's d orbitals hold 7.83 electrons, and dxy + dx²−y² − (dxz + dyz)/2 − dz² is +0.08, with z along the axis of Vzz. These counts move charge from anions to cations, so they compare only between sites with like neighbours, and to about 0.03 electron. A positive imbalance makes Vzz more positive, but uneven p orbitals, which aren't counted, often outweigh it.", "The isomer shift is against Ir metal, from the density at the nucleus by a straight line that is fitted to the measured shifts of 7 sites. So few sites make the known error itself unsure, and five of them are complex ions, which we calculated in salts of our own choice."]}, "run_times": {"this_property": ["r²SCAN single point with electric field gradients (6 atoms, 4,620 k-points): 63 s on 4 vCPUs (Intel Xeon).", "r²SCAN single point with electric field gradients on a coarser k-mesh as a check (6 atoms, 2,244 k-points): 39 s on 4 vCPUs (Intel Xeon).", "r²SCAN single point (6 atoms, 1,050 k-points): 21 s on 4 vCPUs (AMD EPYC).", "Together these used 8.2 vCPU-minutes."]}}